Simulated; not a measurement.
{"formula": "Cr2P", "space_group": "Pnma", "property": "relaxed structure and formation energy", "method": {"name": "r²SCAN", "program": "dft", "known_error": "On magnetic metals in our tests, it missed measured formation enthalpies by 0.08 eV per atom and volumes by 2% on average. Its competing phases and elements may have used any of our builds. Put on one zero, their energies agreed within 0.13 meV per atom in nine of ten, but about one magnetic run in fifty ended in another state."}, "notes": ["A learned potential took the relaxation's first steps, and DFT finished it. No distortion of lower symmetry was looked for, except any that an order of spins or orbitals brings, so the crystal may be unstable against one.", "The hull is built from a list of measured and predicted phases of these elements, in the same method. Most of those were relaxed by a learned potential and then loosely by DFT, which in a few left the potential's cell as it was.", "In our tests the cohesive energies of 22 transition metals missed by 0.4 eV per atom on average, and a compound carries its elements' errors in proportion.", "The states at the Fermi level are averaged over about 0.1 eV.", "A label such as Cr1 counts that element's sites, in the structure's order.", "The formation energy is relative to antiferromagnetic bcc Cr and black P (measured enthalpies usually start from red P or else from white P, which lies higher).", "r²SCAN puts the magnetic metals Cr, Fe and Co too low in energy beside many of their compounds, so one that has been made can seem unstable, most of all where that element is among its competing phases. In our tests, the formation energies of CoSb, Co₂P, Zr₂Co, HfCo₂, FeGe, FeSi and Cr₃Si lay about 0.1 to 0.2 eV per atom above measured ones, but those of Pt's alloys with Cr or Fe (CrPt₃, FePt, FePt₃ and Fe₃Pt) lay about as far below.", "A non-collinear magnetic order, of which none was calculated, may be lower.", "r²SCAN can give a metal moments that are too large, or that the real one lacks, and can choose the wrong order.", "r²SCAN's large moments on Cr made several metals' volumes over 5% too large in our tests."], "caution": "Some of these results are doubtful; see the notes after them.", "structure": {"cell": {"a": 6.04, "b": 3.586, "c": 7.085}, "sites": [["Cr", "4c", 0.0309, 0.25, 0.1652], ["Cr", "4c", 0.1403, 0.25, 0.5526], ["P", "4c", 0.2574, 0.25, 0.8606]], "relaxed_in": "r²SCAN", "before_relaxation": {"source": "a calculated one from the Open Quantum Materials Database", "space_group": "Pnma", "cell": {"a": 5.75, "b": 3.595, "c": 6.876}, "sites": [["Cr", "4c", 0.0265, 0.25, 0.169], ["Cr", "4c", 0.1272, 0.25, 0.5449], ["P", "4c", 0.2411, 0.25, 0.8604]]}}, "values": {"formation_energy_eV_per_atom": -0.383, "energy_above_hull_meV_per_atom": 22, "cohesive_energy_eV_per_atom": 3.84, "band_gap_eV": 0.0, "states_at_fermi_level_per_eV_per_atom": 0.65, "unenhanced_sommerfeld_coefficient_mJ_per_K2_per_mol_of_atoms": 1.54, "density_g_per_cm3": 5.84, "volume_Å3_per_atom": 12.79, "magnetic_order": "antiferromagnetic", "kind_of_order_is_decided_in_this_method": true, "net_moment_μB_per_formula_unit": 0.0, "dimensions_of_bonding": 3, "is_polar": false, "nearest_neighbours_Å": {"Cr–P": 2.29}, "neighbours": {"Cr1": "5 P (2 at 2.51, 1 at 2.56 and 2 at 2.60 Å) and 8 Cr at 2.79 to 2.97 Å", "Cr2": "4 P (1 at 2.29, 2 at 2.33 and 1 at 2.39 Å) and 8 Cr at 2.58 to 2.88 Å [CrP₄ tetrahedron, angles 93 to 118°]", "P": "9 Cr at 2.29 to 2.60 Å"}, "lowest_mixture_of_other_formulas": [{"formula": "Cr4P3", "space_group": "C2/m", "share_of_atoms": 0.778, "formation_energy_eV_per_atom": -0.501, "structure_is_by_analogy": true}, {"formula": "Cr", "share_of_atoms": 0.222}], "energy_above_that_mixture_meV_per_atom": 6}, "measured": ["Measured on Cr2P (Imm2): volume 12.10 Å³/atom (diffraction)."], "notes_on_the_results": {"notes": ["Through its 5 P, Cr1 shares edges with 12 Cr, and corners with 16 Cr (Cr–P–Cr 107 to 143°). Through its 4 P, Cr2 shares edges with 8 Cr, and corners with 16 Cr (Cr–P–Cr 100 to 141°).", "The crystal lies 22 meV per atom above another structure of this formula, one from the Materials Project in space group P-62m. That structure has a formation energy of −0.406 eV per atom and 13.2 Å³ per atom, and is listed with 18 atoms in its primitive cell. On its own mesh of k-points, that structure's gap is zero in r²SCAN (a full calculation may find another magnetic order, and a gap that differs by about 1 eV).", "The relaxed crystal is itself among the listed phases, one built by analogy with a form of V₂P.", "In its magnetic order, a distortion strains the crystal by up to 1.3% and shifts atoms by up to 0.06 Å, which is averaged out in the structure that is given."]}, "run_times": {"relaxation_and_ground_state": ["The learned potential PET-OMat, first guess at the structure, which DFT may not use (12 atoms): 9 s on 4 vCPUs (AMD EPYC).", "r²SCAN single point (12 atoms, 72 k-points, spin-polarised): 3.7 min on 4 vCPUs (Intel Xeon).", "r²SCAN single point (12 atoms, 224 k-points, spin-polarised, light settings): 5.6 min on 16 vCPUs (Intel Xeon).", "r²SCAN relaxation, 9 runs (spin-polarised): from 26 s (24 atoms, 120 k-points, 2 steps) to 90 s (12 atoms, 240 k-points, 9 steps) on 16 vCPUs (Intel Xeon), summing to 8.2 min.", "r²SCAN single point, 17 runs (12 atoms, light settings): from 13 s (224 k-points) to 86 s (224 k-points, spin-polarised) on 4 vCPUs (Intel Xeon), summing to 9.2 min.", "r²SCAN single point, 50 runs (spin-polarised): from 11 s to 96 s (both of those: 12 atoms, 224 k-points, light settings) on 16 vCPUs, summing to 21 min.", "r²SCAN single point with band energies (24 atoms, 324 k-points, bands at 213 k-points, spin-polarised): 2.1 min on 16 vCPUs (Intel Xeon).", "Together these used 11 vCPU-hours."]}}